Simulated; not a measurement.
{"material": "ZnO with Be on 8.33% of the cation sites, as a (0001) film at +3% biaxial strain", "wanted": "its permittivity, stiffness and piezoelectric constants", "series": ["ZnO with 4 Be on cation sites, in a cell of 48 formula units, as a film: the strain changes", "ZnO with 4 X on cation sites, in a cell of 48 formula units, as a film at +3% strain: the element X changes", "ZnO with n Be on cation sites, in a cell of 48 formula units, as a film at +3% strain: the number n changes"], "method": "Plane-wave PAW DFT in our DFT code, at 0 K, in a neutral periodic cell of 48 formula units, Zn44Be4O48, with a smooth cutoff centred at 570 eV (510 in HSE06). Structures were searched with the learned potential PET-MAD, and relaxed on the forces of r²SCAN+rVV10. The cations are in one fixed quasi-random arrangement. The film is a bulk cell with no surfaces, whose plane is held at this strain from the same composition's stress-free wurtzite phase (positive is tensile). Its height is free. Values in r²SCAN, PBEsol and LDA are each relaxed again in that functional, on its own lattice. Gaps are between the last filled and the first empty level on four k-points that include Γ, after a search for lower electronic states, and HSE06's are on the r²SCAN+rVV10 structures. Optical permittivities and Born charges are by perturbation theory, on k-points that our DFT code refines. The ions' harmonic response, the stiffness and the Berry phases are by finite differences on a shifted 2×2×2 k-mesh.", "definitions": "Permittivities are relative and at fixed strain, stiffnesses are at fixed field, and piezoelectric constants are the proper ones. All are those of one domain, with no part from moving walls, hopping defects or a change of phase. Axis 3 is c, from a cation to the anion that it bonds along c, and the tensors are averaged about it. d33f = e33/C33 and e31f = e31 − e33·C13/C33 are a clamped film's, kt² = e33²/(e33² + ε₀·ε33·C33), and the sound speed is the longitudinal one at open circuit. Stiffnesses are the slopes of the stress in the strained state, and C13 is that of σ3. The effective polar frequency is that at which one vibration with all the Born charges' strength would give the ions' part of the permittivity. The shifts are means along axis 3, for a field or a strain along it, and linearity is tested only there. Coordinations are Hoppe's effective ones.", "known_errors": ["Mean errors of r²SCAN+rVV10 against measurements at room temperature, with marks that were set beforehand: undoped wurtzites' stiffness, 5% on 15 values (mark 10%); undoped wurtzites' piezoelectric constants, 17% on 6 values (mark 20%); undoped wurtzites' static permittivity, 8% on 5 values (mark 15%); d33 in wurtzite alloys other than AlScN, 57% on 4 values (mark 30%), which misses; their gain in d33, 37% on 6 changes with doping (mark 50%); wurtzites' optical permittivity, 12% on 11 values (mark 10%) and 37% on 5 changes with doping (mark 50%), which misses.", "For ZnO and its alloys alone, the sizes were off by these amounts: static permittivity +12 to +18% (2 values); constants e +9 to +43% (3 values); constants d +71 to +122% (2 values); stiffness −19 to +14% (5 values); optical permittivity +13 to +20% (7 values).", "Most alloys' measured values are films' or resonators', and laboratories differ by up to about half, so that error may not all be the method's. Strained films, GaN's piezoelectric constants and hosts other than AlN, GaN and ZnO weren't checked against measurements.", "Against denser k-meshes, in three alloys, the semilocal permittivities, stiffnesses and e33 moved by 0.2% at most, and the shears' e by under 2%.", "In 8 polar cells VASP, along our DFT code's patterns of shifts, differed on average by 12.6% in the ions' part of ε33, 1.2% in e33 and 0.3% in C33.", "In 12 nitride alloys, the standard deviation between two or three quasi-random arrangements was 0 to 8% in e33, 1 to 12% in d33f and 0 to 5% in ε33."], "phases": {"wurtzite": {"static_permittivity_33": {"r²SCAN+rVV10": 10.33, "r²SCAN": 10.41, "PBEsol": 11.35, "LDA": 10.64}, "static_permittivity_11": {"r²SCAN+rVV10": 9.34, "r²SCAN": 9.54, "PBEsol": 10.5, "LDA": 9.78}, "optical_permittivity_33": {"r²SCAN+rVV10": 4.23, "r²SCAN": 4.19, "PBEsol": 4.91, "LDA": 4.74}, "optical_permittivity_11": {"r²SCAN+rVV10": 4.24, "r²SCAN": 4.21, "PBEsol": 4.92, "LDA": 4.75}, "e33_C_per_m2": {"r²SCAN+rVV10": 1.81, "r²SCAN": 1.73, "PBEsol": 1.69, "LDA": 1.76}, "e31_C_per_m2": {"r²SCAN+rVV10": -0.42, "r²SCAN": -0.37, "PBEsol": -0.37, "LDA": -0.43}, "e15_C_per_m2": {"r²SCAN+rVV10": -0.38, "r²SCAN": -0.35, "PBEsol": -0.36, "LDA": -0.4}, "d33f_pm_per_V": {"r²SCAN+rVV10": 10.4, "r²SCAN": 9.91, "PBEsol": 9.8, "LDA": 9.3}, "e31f_C_per_m2": {"r²SCAN+rVV10": -1.55, "r²SCAN": -1.39, "PBEsol": -1.34, "LDA": -1.46}, "thickness_coupling_kt2_percent": {"r²SCAN+rVV10": 17.0, "r²SCAN": 15.7, "PBEsol": 14.1, "LDA": 14.8}, "C33_GPa": {"r²SCAN+rVV10": 174, "r²SCAN": 174, "PBEsol": 172, "LDA": 189}, "C11_GPa": {"r²SCAN+rVV10": 207, "r²SCAN": 204, "PBEsol": 197, "LDA": 217}, "C12_GPa": {"r²SCAN+rVV10": 115, "r²SCAN": 108, "PBEsol": 104, "LDA": 117}, "C13_GPa": {"r²SCAN+rVV10": 108, "r²SCAN": 103, "PBEsol": 99, "LDA": 111}, "C44_GPa": {"r²SCAN+rVV10": 48, "r²SCAN": 49, "PBEsol": 45, "LDA": 48}, "sound_speed_along_c_km_per_s": {"r²SCAN+rVV10": 6.15, "r²SCAN": 6.14, "PBEsol": 6.04, "LDA": 6.23}, "gap_eV": {"r²SCAN+rVV10": 1.48, "r²SCAN": 1.52, "PBEsol": 0.98, "LDA": 1.09, "HSE06": 2.81}, "lattice_constants_A": {"r²SCAN+rVV10": [3.274, 4.959], "r²SCAN": [3.284, 4.979], "PBEsol": [3.277, 4.984], "LDA": [3.236, 4.924]}, "what_explains_them_in_r²SCAN+rVV10": {"c_over_a": 1.515, "mean_u": 0.3956, "least_and_most_buckling_of_a_column_A": [0.48, 0.67], "volume_per_cation_site_A3": 23.01, "density_g_per_cm3": 5.534, "by_element": {"Zn": {"coordination": 4.0, "bond_A": 1.986, "bader_charge_e": 1.29, "born_charge_11_33_e": [2.1, 2.13], "shift_against_O_pm_per_MV_per_cm": 0.38, "shift_against_O_pm_per_percent_of_strain": 1.7}, "Be": {"coordination": 4.0, "bond_A": 1.709, "bader_charge_e": 1.77, "born_charge_11_33_e": [2.0, 1.96], "shift_against_O_pm_per_MV_per_cm": 0.23, "shift_against_O_pm_per_percent_of_strain": 0.48}, "O": {"coordination": 3.8, "bond_A": 1.943, "bader_charge_e": -1.33, "born_charge_11_33_e": [-2.1, -2.11]}}, "mean_stress_in_the_plane_GPa": 6.5, "effective_polar_frequency_11_33_per_cm": [396, 364], "ions'_part_of_the_permittivity_33": {"linear": 6.1, "between fields of ±1 MV/cm": 6.11}, "with_the_ions_clamped": {"e33_C_per_m2": -0.56, "C33_GPa": 282}, "ions'_part_of_e33_C_per_m2": {"linear": 2.37, "between strains of ±0.5%": 2.37}}, "second_code": {"method": "VASP 6.6.1, in r²SCAN+rVV10 at 600 eV on a shifted 2×2×2 k-mesh, from its own forces, stresses and Berry phases at our DFT code's structure, with the ions free only along our DFT code's patterns of shifts", "ions'_part_of_the_permittivity_33": {"our DFT code": 6.1, "VASP": 6.03}, "e33_C_per_m2": {"our DFT code": 1.81, "VASP": 1.84}, "C33_GPa": {"our DFT code": 174, "VASP": 172}}}}, "changes": {"from": "ZnO with Be on 8.33% of the cation sites, as a (0001) film at 0% biaxial strain", "the wurtzite phase's static permittivity along c": {"r²SCAN+rVV10": 0.89, "r²SCAN": 0.83, "PBEsol": 0.83, "LDA": 0.83, "methods_agree_on_the_sign": "yes"}, "the wurtzite phase's e33, in C/m²": {"r²SCAN+rVV10": 0.53, "r²SCAN": 0.51, "PBEsol": 0.49, "LDA": 0.49, "methods_agree_on_the_sign": "yes"}, "the wurtzite phase's d33 with its plane clamped, in pm/V": {"r²SCAN+rVV10": 4.92, "r²SCAN": 4.66, "PBEsol": 4.51, "LDA": 4.21, "methods_agree_on_the_sign": "yes"}, "the wurtzite phase's thickness coupling kt², in %": {"r²SCAN+rVV10": 9.2, "r²SCAN": 8.7, "PBEsol": 7.7, "LDA": 7.9, "methods_agree_on_the_sign": "yes"}, "the wurtzite phase's C33, in GPa": {"r²SCAN+rVV10": -61, "r²SCAN": -58, "PBEsol": -55, "LDA": -61, "methods_agree_on_the_sign": "yes"}}, "r²SCAN+rVV10_structure_of_the_wurtzite_phase": {"cell_A": [[9.821, 0.0, 0.0], [0.0, 11.34, 0.0], [0.0, 0.0, 9.918]], "fractional_positions": {"Zn": "0.0007 0.9970 0.0005; 0.1688 0.2508 0.0014; 0.9985 0.1667 0.2475; 0.1733 0.4183 0.2589; 0.0063 0.9993 0.4985; 0.1748 0.2478 0.4969; 0.0001 0.1659 0.7505; 0.1752 0.4174 0.7403; 0.0014 0.4987 0.9998; 0.1702 0.7505 0.0013; 0.9956 0.6681 0.2480; 0.1724 0.9183 0.2584; 0.0085 0.5014 0.4994; 0.1765 0.7483 0.4988; 0.9995 0.6681 0.7518; 0.1724 0.9166 0.7425; 0.3344 0.0005 0.9971; 0.4980 0.2572 0.9939; 0.3387 0.1631 0.2554; 0.4996 0.4250 0.2534; 0.4919 0.2553 0.5033; 0.3380 0.1689 0.7431; 0.3347 0.4989 0.9904; 0.5016 0.7486 0.0083; 0.3389 0.6605 0.2570; 0.4993 0.9121 0.2560; 0.4955 0.7478 0.4919; 0.3390 0.6571 0.7432; 0.4974 0.9151 0.7444; 0.6642 0.0007 0.9991; 0.8326 0.2521 0.9996; 0.6642 0.1694 0.2493; 0.8281 0.4258 0.2509; 0.6579 0.0023 0.4989; 0.8336 0.2525 0.4988; 0.6617 0.1739 0.7481; 0.8259 0.4198 0.7480; 0.6592 0.5020 0.0016; 0.8273 0.7469 0.0066; 0.8283 0.9106 0.2507; 0.6545 0.5012 0.4992; 0.8295 0.7476 0.4945; 0.6616 0.6597 0.7471; 0.8300 0.9147 0.7485", "Be": "0.3356 0.9991 0.5084; 0.4995 0.4174 0.7488; 0.3404 0.4949 0.5115; 0.6646 0.6661 0.2591", "O": "0.9995 0.9949 0.2026; 0.1707 0.2499 0.2033; 0.0023 0.1687 0.4474; 0.1919 0.4241 0.4612; 0.9997 0.9976 0.6981; 0.1669 0.2485 0.6957; 0.0001 0.1661 0.9520; 0.1667 0.4161 0.9408; 0.0038 0.4988 0.2015; 0.1713 0.7496 0.2040; 0.0038 0.6704 0.4474; 0.1909 0.9242 0.4590; 0.9998 0.4996 0.6991; 0.1707 0.7461 0.6984; 0.9990 0.6686 0.9536; 0.1683 0.9166 0.9430; 0.3371 0.9981 0.1943; 0.4989 0.2577 0.1955; 0.3372 0.1447 0.4560; 0.4769 0.4246 0.4502; 0.3362 0.0030 0.6764; 0.4991 0.2730 0.7030; 0.3345 0.1669 0.9429; 0.4992 0.4200 0.9191; 0.3335 0.4998 0.1873; 0.5185 0.7395 0.2107; 0.3349 0.6404 0.4582; 0.4778 0.9234 0.4559; 0.3551 0.4884 0.6828; 0.5008 0.7488 0.6900; 0.3360 0.6674 0.9440; 0.4994 0.9136 0.9450; 0.6636 0.0004 0.2008; 0.8315 0.2559 0.2005; 0.6610 0.1722 0.4498; 0.8314 0.4229 0.4516; 0.6642 0.0045 0.6987; 0.8337 0.2515 0.6987; 0.6647 0.1684 0.9487; 0.8290 0.4203 0.9496; 0.6628 0.5221 0.2039; 0.8101 0.7378 0.2080; 0.6634 0.6659 0.4271; 0.8311 0.9189 0.4507; 0.6438 0.4890 0.6988; 0.8287 0.7457 0.6945; 0.6640 0.6664 0.9436; 0.8317 0.9141 0.9504"}}, "run_times": ["one phase's search with PET-MAD, and its r²SCAN+rVV10 relaxations in our DFT code, 2 runs (96 atoms): 80 to 109 s each on 8 vCPUs (AMD EPYC).", "one phase's r²SCAN+rVV10 relaxations in our DFT code as a clamped film, with starts and steps from PET-MAD (96 atoms): 89 s on 8 vCPUs (Intel Xeon).", "r²SCAN+rVV10 relaxations and responses to fields and strains, for 1 phase, in our DFT code (96 atoms): 104 s on one H100.", "the phases relaxed again in r²SCAN, in our DFT code, with steps from PET-MAD (96 atoms): 115 s on 8 vCPUs (AMD EPYC).", "r²SCAN relaxations and responses to fields and strains, for 1 phase, in our DFT code (96 atoms): 70 s on one H100.", "the phases relaxed again in PBEsol, in our DFT code, with steps from PET-MAD (96 atoms): 62 s on 8 vCPUs (AMD EPYC).", "PBEsol relaxations and responses to fields and strains, for 1 phase, in our DFT code (96 atoms): 65 s on one H100.", "the phases relaxed again in LDA, in our DFT code, with steps from PET-MAD (96 atoms): 98 s on 8 vCPUs (AMD EPYC).", "LDA relaxations and responses to fields and strains, for 1 phase, in our DFT code (96 atoms): 59 s on one H100.", "HSE06 single points in our DFT code, with a search for lower electronic states (96 atoms): 12 s on one H100."]}